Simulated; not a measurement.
{"formula": "Er2S3", "space_group": "P2_1/m", "property": "relaxed structure and ground state", "method": {"name": "vdW-DF-cx", "program": "VASP 6.6.1", "in_general": "The crystal is relaxed with density functional theory in VASP, a plane-wave PAW code, using vdW-DF-cx, a nonlocal van der Waals functional, with spin. DFT starts from a learned potential's guess (PET-MAD or PET-OMat) where that lies near the starting structure, and from the starting structure too where the guess goes far. A few collinear magnetic orders are tried wherever a moment survives, and the relaxation keeps the starting symmetry unless such an order lowers it. All this is at 0 K, for perfectly ordered crystals, without zero-point energy, spin–orbit coupling or a Hubbard U. VASP gives the energies, forces and stresses, and our own optimiser moves the atoms and the cell, with the stress corrected for the finite cutoff.", "caveats": ["Holding 4f in the core can leave false steps in formation energy against La and Lu, which keep it in the valence. We haven't measured them in vdW-DF-cx. A frozen 4f shell overstates the lanthanides' contraction. In our r²SCAN tests against measured cells, insulators' volumes were typically 2% too large with Pr or Nd and 1 to 2% too small with Dy to Tm, against 0.5% too large with Y, La or Lu.", "Our PAW files hold the 4f electrons of Er in the core, as those of a trivalent ion, so its 4f moments and levels are left out unless a method treats that shell by name."]}, "notes": ["Er is calculated as trivalent, with its 4f electrons held in the core, so their moment and levels are left out.", "Holding 4f in the core can leave false steps in formation energy against La and Lu, which keep it in the valence. We haven't measured them in vdW-DF-cx. A frozen 4f shell overstates the lanthanides' contraction. In our r²SCAN tests against measured cells, insulators' volumes were typically 2% too large with Pr or Nd and 1 to 2% too small with Dy to Tm, against 0.5% too large with Y, La or Lu."], "structure": {"cell": {"a": 10.027, "b": 3.933, "c": 17.322, "beta": 98.69}, "sites": [["Er", "2e", 0.0154, 0.25, 0.1016], ["Er", "2e", 0.3104, 0.25, 0.4782], ["Er", "2e", 0.3117, 0.25, 0.7791], ["Er", "2e", 0.3759, 0.25, 0.07], ["Er", "2e", 0.6692, 0.25, 0.719], ["Er", "2e", 0.9501, 0.25, 0.3847], ["S", "2e", 0.1332, 0.25, 0.9677], ["S", "2e", 0.1788, 0.25, 0.3164], ["S", "2e", 0.2347, 0.25, 0.626], ["S", "2e", 0.4453, 0.25, 0.9247], ["S", "2e", 0.4939, 0.25, 0.2325], ["S", "2e", 0.5467, 0.25, 0.5764], ["S", "2e", 0.7875, 0.25, 0.8699], ["S", "2e", 0.8647, 0.25, 0.2189], ["S", "2e", 0.8859, 0.25, 0.5337]], "relaxed_in": "vdW-DF-cx", "starting_structure": "a measured one from the Crystallography Open Database", "before_relaxation": {"space_group": "P2_1/m", "cell": {"a": 10.072, "b": 3.976, "c": 17.389, "beta": 98.66}, "sites": [["Er", "2e", 0.0132, 0.25, 0.1014], ["Er", "2e", 0.311, 0.25, 0.4794], ["Er", "2e", 0.313, 0.25, 0.7796], ["Er", "2e", 0.3755, 0.25, 0.07], ["Er", "2e", 0.6705, 0.25, 0.7188], ["Er", "2e", 0.9508, 0.25, 0.3849], ["S", "2e", 0.1331, 0.25, 0.9685], ["S", "2e", 0.1795, 0.25, 0.3171], ["S", "2e", 0.2321, 0.25, 0.6269], ["S", "2e", 0.4474, 0.25, 0.9244], ["S", "2e", 0.4925, 0.25, 0.2323], ["S", "2e", 0.5481, 0.25, 0.5762], ["S", "2e", 0.7892, 0.25, 0.8688], ["S", "2e", 0.863, 0.25, 0.2176], ["S", "2e", 0.8847, 0.25, 0.5335]]}}, "values": {"volume_Å3_per_atom": 22.51, "density_g_per_cm3": 6.35, "formation_energy_eV_per_atom": -2.176, "band_gap_eV": 1.32, "least_direct_gap_eV": 1.32, "magnetic_order_without_4f_moments": "none"}, "measured": ["Measured at an unlisted temperature: a = 10.072 Å, b = 3.976 Å, c = 17.389 Å and β = 98.66° (Journal of Alloys and Compounds 323, 91, 2001; COD 1526828). The relaxed volume is 1.9% smaller. In the measured cell, the relaxed fractional coordinates put every atom within 0.04 Å of its measured place."], "notes_on_the_results": {"notes": ["Relaxed Er₂S₃: space group P2_1/m, 30 atoms in the primitive cell, 22.51 Å³ per atom, 6.35 g/cm³", "Neighbours: Er1 and Er3 have 6 S at 2.64 to 2.80 Å [ErS₆ octahedron, angles 76 to 109°]. Er2, Er4 and Er6 have 7 S at 2.65 to 2.91 Å. Er5 has 6 S at 2.59 to 2.77 Å [ErS₆ octahedron, angles 84 to 97°]. S1, S2, S3 and S8 have 4 Er at 2.62 to 2.91 Å. S4 and S6 have 4 Er at 2.59 to 2.71 Å. S5, S7 and S9 have 5 Er at 2.70 to 2.88 Å. The shortest Er–Er distance is 3.73 Å.", "Formation energy: −2.176 eV per atom, from hcp Er (space group P6_3/mmc) and orthorhombic S₈ (space group Fddd).", "Magnetism: no moments survive from a start with parallel spins. Er's 4f moment is left out, since its 4f electrons are held in the core.", "Band gap (vdW-DF-cx): 1.32 eV, direct, at Γ."]}, "run_times": {"this_calculation": ["The learned potential PET-OMat, first guess at the structure, which DFT may not use (30 atoms): 8 s on 4 vCPUs (Intel Xeon).", "VASP, vdW-DF-cx single point, 2 runs (30 atoms): 3.0 min (8 k-points, spin-polarised, light settings) and 3.1 min (30 k-points) on 32 vCPUs (AMD EPYC).", "The learned potential PET-OMat, finite-difference Hessian to precondition DFT's relaxation (30 atoms): 11 s on 4 vCPUs (Intel Xeon).", "VASP, vdW-DF-cx relaxation (30 atoms, 8 k-points, 3 steps): 3.6 min on 32 vCPUs (AMD EPYC).", "VASP, vdW-DF-cx single point with band energies (30 atoms, 16 k-points, bands at 57 k-points): 7.1 min on 32 vCPUs (AMD EPYC).", "Together these used 9.0 vCPU-hours."]}}